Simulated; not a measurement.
{"formula": "LiGaO2", "space_group": "Pna2_1", "property": "the gap, split-off energies, and Rashba and valley splittings of an insulator", "method": {"name": "a study of the band edges with spin–orbit coupling, starting from the crystal as relaxed in r²SCAN", "program": "dft", "settings": {"functional": "r2SCAN"}, "run_in": "r²SCAN with spin–orbit coupling", "as_run": ["The DFT code calculated the crystal again in r²SCAN with spin–orbit coupling, self-consistently and with no atom moved."], "in_general": "The DFT code finds the band edges self-consistently with spin–orbit coupling, on the ground state's structure. A Rashba or other linear coefficient is half the slope at which the spins' branches part, from where time reversal joins them. In r²SCAN, split-off energies lie typically 5% under the measurements in Carrier and Wei (arXiv:cond-mat/0403409). One giant Rashba splitting matches Sakano's photoemission (arXiv:1205.3005). The gaps are too narrow. The DFT code gives the levels and spins. Our own scripts take their differences and slopes, and take the crystal field out of a split-off energy by Hopfield's model."}, "notes": ["The DFT code calculated the crystal again in r²SCAN with spin–orbit coupling, self-consistently and with no atom moved."], "structure": {"cell": {"a": 5.394, "b": 6.35, "c": 5.007}, "sites": [["Li", "4a", 0.0821, 0.1243, 0], ["Ga", "4a", 0.0828, 0.6261, -0.0042], ["O", "4a", 0.07, 0.6133, 0.6258], ["O", "4a", 0.0911, 0.1374, 0.6053]], "relaxed_in": "r²SCAN", "starting_structure": "a measured one from the Crystallography Open Database"}, "values": {"band_gap_with_spin–orbit_coupling_in_r²SCAN_in_eV": 3.97, "split-off_energy_of_the_valence_edge_in_r²SCAN_in_eV": null, "spin_splitting_at_the_valence_edge_in_r²SCAN_in_meV": 0, "linear_coefficient_of_the_valence_edge's_spin_splitting_in_r²SCAN_in_eV_Å": 0.02, "share_of_Rashba's_pattern_in_the_valence_edge's_spins_in_r²SCAN_in_%": 0, "share_of_the_valence_edge's_spins_on_one_axis_in_r²SCAN_in_%": null, "overall_share_of_the_valence_edge's_spins_on_one_axis_in_r²SCAN_in_%": null, "split-off_energy_of_the_conduction_edge_in_r²SCAN_in_eV": null, "spin_splitting_at_the_conduction_edge_in_r²SCAN_in_meV": 0, "linear_coefficient_of_the_conduction_edge's_spin_splitting_in_r²SCAN_in_eV_Å": 0.0, "share_of_Rashba's_pattern_in_the_conduction_edge's_spins_in_r²SCAN_in_%": 0, "share_of_the_conduction_edge's_spins_on_one_axis_in_r²SCAN_in_%": null, "overall_share_of_the_conduction_edge's_spins_on_one_axis_in_r²SCAN_in_%": null, "valley_splitting_of_the_valence_edge_in_r²SCAN_in_meV": 0}, "notes_on_the_results": {"notes": ["Band gap with the coupling: 3.97 eV, direct, at Γ, against 3.97 eV without it.", "Without the coupling, the valence edge at Γ has three levels within 106 meV. With it, the second pair of levels there lies 85 meV lower than the first, and the third 110 meV lower. The closest fit to one threefold level has a split-off energy of 21 meV. That doesn't count as a value, since unrelated levels can fit so small an energy by chance.", "Without the coupling, the conduction edge isn't a threefold level that lies clear of the other bands, so it gets no split-off energy.", "Spins at the valence edge: the band's two branches lie within 1 meV of each other. Near Γ they have no splitting that is linear in k, or one with a coefficient under 0.05 eV Å.", "Spins at the conduction edge: the band's two branches lie within 1 meV of each other. Near Γ they have no splitting that is linear in k, or one with a coefficient under 0.05 eV Å."]}, "run_times": {"this_calculation": ["r²SCAN+SOC single point with band energies (16 atoms, 54 k-points, with a search for the band edges over many further k-points): 71 s on 16 vCPUs (AMD EPYC)."]}}